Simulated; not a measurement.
{"property": "XPS core-level shifts at a defect", "host": "monoclinic HfO₂", "formula": "HfO2", "space_group": "P2_1/c", "defect": "Sn on a site of Hf next to an interstitial H", "symbol": "Sn_Hf–H_i(+1)", "charge": 1, "series": ["Core-level shifts of Sn in monoclinic HfO₂", "Core-level shifts of the host's atoms around a guest on a site of Hf next to an interstitial H in monoclinic HfO₂"], "method": "Every value is calculated by DFT, and not measured, in the plane-wave PAW program VASP 6.6.1. The cell has 144 sites, on a lattice from r²SCAN in our DFT code, with one mean-value k-point, a cutoff of 410 eV and the PAW files H, Hf_sv_GW, O and Sn_d. The start is the lowest state of this charge in an earlier search of many sites, shapes and spins, in r²SCAN and HSE06. Its relaxation is in the meta-GGA r²SCAN, as a closed shell. That state's bonds, charges and core levels are used to choose at most three atoms, within 5.5 Å of the defect. On that structure, r²SCAN, the screened hybrid HSE06 and the GGA PBEsol give each one's binding energy as the difference of two total energies (ΔSCF), without and with a whole core hole. Its electron leaves the cell, the valence electrons relax, and the atoms and the other core electrons are held. The hole has no spin, and there is no spin–orbit coupling. Such an energy holds a constant of the PAW file, so only its shift is given, from a reference in the same supercell. Our own code aligns each cell with the perfect one by its far atoms' core levels, and takes out the potential of a charged defect's images, as Kumagai and Oba's point charges (Phys. Rev. B 89, 195205) in the crystal's calculated static permittivity. Bader charges are from critic2, with the smooth valence density summed in the whole density's basins, so they can differ from all-electron ones. The warm-ups start from neutral atoms' density, which in a charged cell draws a harmless warning from VASP's mixer (BRMIX).", "definitions": "A positive shift is to a higher binding energy. It's that between two peaks of one sample, with one Fermi level, in the limit of few defects. A defect that moves the Fermi level also moves all the peaks together, which isn't counted. A charged defect's own potential is counted, with no screening by free carriers or by a nearby defect of the other sign. The initial-state part is from the Kohn–Sham core level in the ground state, and the screening part is the rest, which is negative where the electrons screen the hole better than at the reference. The final state is the one that an SCF with a closed shell reached, and there are no satellites, widths or intensities. Few atoms lie beside a dilute defect, so a shift doesn't show that its peak could be seen. A small v is a vacancy.", "lab_check": "This method missed its lab check, whose mark was a mean miss of 25%. On 36 shifts of a host's atom with one or two known bonds changed, r²SCAN's mean miss was 0.63 eV, or 56% of the measured shifts' mean size (59% in HSE06 and 52% in PBEsol). Of the 34 that were measured at 0.3 eV or more, it gave 33 the right sign and 1 almost no shift, but it gave the smaller shift of Si–H in silicon the wrong sign. All are lines of O, C, Si, Ge or As, so no metal's line was checked, and none was measured at a lone defect in a bulk crystal. They are of the same bond at a surface, at an interface or in a film, where its strain, screening and charge differ. Our shift was too large in 13 of the 14 where our defect was charged (mostly O–H), and too small in 15 of the 22 where it was neutral. On 6 shifts between two forms of a guest, mostly in heavily doped or implanted samples, r²SCAN's mean miss was 2.55 eV (89%), with every sign right. Most of that miss is from two shifts in SiO₂ between forms of opposite charge, which it made about 2.5 times too large.", "known_error": "In our tests in r²SCAN, a cell about twice as large moved 35 shifts at 16 charged defects by a mean 0.02 eV (1.5% of their mean size) and at most 0.08, and 12 shifts at 6 neutral ones by a mean 0.04 eV (6%) and at most 0.15, at a deep defect in silicon. A cutoff of 600 eV with harder PAW files for the light elements moved 20 shifts by a mean 0.01 eV (0.7%). Like atoms' core levels in the perfect cells differ by up to 0.04 eV, and mostly by under 0.01, so a shift of under 0.1 eV means little. Searching 61 defects again, with three times the random moves, found a lower state at 7 of their 183 stable charges (4%).", "notes": ["H has no core level.", "In our tests on a few gas molecules, this PAW file for Hf, with its frozen core, made Hf 4f shifts from the HfO₂ molecule's line about 0.3 eV (19%) larger than all-electron ΔSCF's in PySCF."], "lines": [{"line": "Sn 3d", "atom": "Sn2", "which": "the defect's own Sn", "neighbours_in_r²SCAN": "7 O at 2.02 to 2.35 Å", "Bader_charge_in_r²SCAN_e": 2.56, "against": "the line of Sn_Hf(0) in the same crystal", "shift_eV": {"r²SCAN": 0.43, "HSE06": 0.45, "PBEsol": 0.4}, "agreement_between_methods": "The three methods agree on the sign. They span 0.05 eV, or 12% of their mean size.", "parts_in_r²SCAN_eV": {"initial_state": 0.43, "screening": 0.0}, "alignment_and_images_included_in_r²SCAN_eV": 0.2, "reference_sites_in_r²SCAN": [{"neighbours": "7 O at 2.04 to 2.39 Å", "Bader_charge_e": 2.56}]}, {"line": "O 1s", "atom": "O3", "which": "an O that is bonded to H, and is on or near a site of its own, 1.0 Å from the nearest part of the defect", "neighbours_in_r²SCAN": "1 H at 0.98 Å, 1 Sn at 2.17 Å and 2 Hf at 2.20 to 2.27 Å", "Bader_charge_in_r²SCAN_e": -1.32, "against": "the line of O on the same kind of site in the perfect crystal", "shift_eV": {"r²SCAN": 2.63, "HSE06": 2.66, "PBEsol": 2.42}, "shift_from_the_mean_line_of_all_its_sites_eV": {"r²SCAN": 2.39, "HSE06": 2.41, "PBEsol": 2.18}, "agreement_between_methods": "The three methods agree on the sign. They span 0.24 eV, or 9% of their mean size.", "parts_in_r²SCAN_eV": {"initial_state": 2.06, "screening": 0.57}, "alignment_and_images_included_in_r²SCAN_eV": 0.22, "reference_sites_in_r²SCAN": [{"share": 0.5, "neighbours": "4 Hf at 2.14 to 2.25 Å", "Bader_charge_e": -1.35, "shift_from_the_mean_eV": 0.24}, {"is_this_atom's": true, "share": 0.5, "neighbours": "3 Hf at 2.04 to 2.14 Å", "Bader_charge_e": -1.29, "shift_from_the_mean_eV": -0.24}]}, {"line": "Hf 4f", "atom": "Hf12", "which": "of the Hf at and around the defect, the one with the largest initial-state shift, which is on or near a site of its own, 2.4 Å from the nearest part of the defect", "neighbours_in_r²SCAN": "7 O at 2.07 to 2.20 Å and 1 H at 2.39 Å", "Bader_charge_in_r²SCAN_e": 2.64, "against": "the line of Hf in the perfect crystal", "shift_eV": {"r²SCAN": 0.36, "HSE06": 0.37, "PBEsol": 0.34}, "agreement_between_methods": "The three methods agree on the sign. They span 0.03 eV, or 8% of their mean size.", "parts_in_r²SCAN_eV": {"initial_state": 0.36, "screening": 0.0}, "alignment_and_images_included_in_r²SCAN_eV": 0.21, "reference_sites_in_r²SCAN": [{"neighbours": "7 O at 2.04 to 2.25 Å", "Bader_charge_e": 2.65}]}], "structure_in_r²SCAN": {"shape": "One H lies between the sites, with 1 O at 0.98 Å. One Sn lies on a 7-fold site of Hf, with 7 O at 2.02 to 2.35 Å and 1 H at 2.58 Å. Those two atoms are 2.58 Å apart.", "largest_force_eV_per_Å": 0.03, "triplet_above_the_closed_shell_at_this_structure_and_k_point_eV": 4.44, "nearest_and_most_shifted_atoms": {"columns": "atom, x, y and z (Å from the defect's middle), Bader charge (e), and initial-state shift (eV; Hf 4f, O 1s and Sn 3d) from its own site in the perfect crystal, or for one of the defect's own atoms from its reference", "rows": ["H1 0.376 1.230 -0.075 +0.64 –", "Sn2 -0.376 -1.230 0.075 +2.56 +0.43", "O3 0.769 0.495 -0.591 -1.32 +2.06", "O4 1.367 2.903 0.289 -1.31 +0.32", "O5 1.420 -2.149 0.243 -1.29 +0.41", "O6 -0.999 -2.575 -1.391 -1.33 +0.43", "O7 -1.900 -0.038 0.952 -1.34 +0.29", "O8 -1.419 -2.693 1.211 -1.34 +0.38", "O9 0.406 -0.469 1.905 -1.29 +0.25", "O10 -0.959 2.580 -1.413 -1.36 +0.23", "O11 -1.436 -0.061 -1.665 -1.34 +0.13", "Hf12 2.716 1.517 -0.439 +2.64 +0.36", "O13 -1.401 2.476 1.190 -1.36 +0.24", "Hf14 0.074 1.071 -2.678 +2.65 +0.28", "O15 1.832 2.109 -2.303 -1.30 +0.20", "Hf16 -0.333 4.072 -0.005 +2.65 +0.19", "O17 3.724 2.530 1.180 -1.35 +0.32", "O18 4.176 2.612 -1.424 -1.34 +0.34"]}, "references": {"Sn_Hf(0)": "One Sn lies on a 7-fold site of Hf, with 7 O at 2.04 to 2.39 Å."}, "primitive_cell_Å": ["5.1136 0.0000 -0.0068", "0.0000 5.1816 0.0000", "-0.8647 0.0000 5.2237"], "supercell_matrix": [[-1, 2, -1], [1, 2, 1], [2, -1, -1]], "nearest_image_Å": 12.4}, "run_times": ["r²SCAN relaxation in VASP, with core levels and a triplet's single point, 2 runs (144 to 145 atoms): 790 to 1,025 s each on 16 vCPUs (AMD EPYC).", "r²SCAN relaxation of the perfect cell in VASP, with core levels and Bader charges (144 atoms): 341 s on 16 vCPUs (AMD EPYC).", "r²SCAN single point in VASP, and its Bader charges in critic2, 3 runs (144 to 145 atoms): 191 to 274 s each on 16 vCPUs (AMD EPYC).", "r²SCAN single points without a core hole and with each, in VASP, from a semilocal warm-up, 4 runs (144 to 145 atoms): 508 to 891 s each on 16 vCPUs (AMD EPYC).", "HSE06 single point without a core hole, in VASP, from a semilocal warm-up, 3 runs (144 to 145 atoms): 1,096 to 1,899 s each on 16 vCPUs (Intel Xeon).", "HSE06 single point with a core hole, in VASP, from a semilocal warm-up, 7 runs (144 to 145 atoms): 1,254 to 1,799 s each on 16 vCPUs (AMD EPYC, Intel Xeon).", "PBEsol single points without a core hole and with each, in VASP, from a semilocal warm-up, 4 runs (144 to 145 atoms): 199 to 611 s each on 16 vCPUs (AMD EPYC, Intel Xeon).", "PBEsol single point without a core hole, in VASP, from a semilocal warm-up (144 atoms): 222 s on 16 vCPUs (AMD EPYC)."]}